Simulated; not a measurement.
{"series": "A molecule breaks one of a surface atom's bonds (the etchant: HF; the surface: 4H-SiC(0001), with one H on each top Si atom; the site: 1; the bond: to *C (a back bond); the atom's end groups: F; the atom's bonds to the solid: 3)", "what_changes": "the proton's relay", "about": "These values are gathered from the members' own records, and the series may have further members that aren't given here. A pair of members is compared in the methods that have both. The methods disagree on it if two put it in opposite orders, each by more than any stated margin, and it's otherwise too close to tell if one is within that margin. Signs are counted likewise. A percentage is null where the mean size is within the margin. Agreement between methods doesn't show that they're right.", "quantities": [{"quantity": "the adsorption energy, in eV", "methods_and_checks": [{"for": ["H₂O"], "about": "Plane-wave PAW DFT on slabs in VASP 6.6.1, with no zero-point terms. A learned potential proposed the structures, r²SCAN+rVV10 converged them, and any other method is a single point on those. Where 17 saddles from the same search were set against experiments, mostly for small molecules on silicon and metals, r²SCAN+rVV10's energy from the gas was off by 0.38 eV on average (70% of their mean size), and too low in 16. Against seven measured activation energies of eliminations from silanes, halodisilanes and germanes in the gas, r²SCAN+rVV10 with zero-point terms was off by 0.18 eV on average (8%), and missed our mark on the changes between like reactions (0.28 eV off, or about 100% of their mean size). On those molecules ωB97M-V (7%) and CCSD(T) (5%) met our marks. The highest step of one atom's removal didn't predict the measured activation energies of eight whole etches of Si and SiO₂, and missed our mark. Three of those, all by halogens or their atoms, had a stage for which no path to a stable product was found, and the other five were off by 0.8 eV on average (about 80%). These checks, and any counts of repeated searches, are from calculations in our DFT code, another code. The quickest 26 of 28 steps that were searched afresh in both codes had the same sort of outcome, though in one a search found only a part of the path. Their r²SCAN+rVV10 barriers and other energies differed by a mean 0.018 eV (under 2%), and by at most 0.05 eV but for two reaction energies (0.13 and 0.28 eV), whose searches probably found different products. The other 2 weren't compared. RPBE has no dispersion term, so can put a state that dispersion binds, as it does a large adsorbed molecule, far too high. The methods' agreement is therefore also counted without it."}, {"for": ["none"], "about": "Plane-wave PAW DFT on slabs in VASP 6.6.1, with no zero-point terms. A learned potential proposed the structures, r²SCAN+rVV10 converged them, and any other method is a single point on those. Where 17 saddles from the same search were set against experiments, mostly for small molecules on silicon and metals, r²SCAN+rVV10's energy from the gas was off by 0.38 eV on average (70% of their mean size), and too low in 16. Against seven measured activation energies of eliminations from silanes, halodisilanes and germanes in the gas, r²SCAN+rVV10 with zero-point terms was off by 0.18 eV on average (8%), and missed our mark on the changes between like reactions (0.28 eV off, or about 100% of their mean size). On those molecules ωB97M-V (7%) and CCSD(T) (5%) met our marks. The highest step of one atom's removal didn't predict the measured activation energies of eight whole etches of Si and SiO₂, and missed our mark. Three of those, all by halogens or their atoms, had a stage for which no path to a stable product was found, and the other five were off by 0.8 eV on average (about 80%). These checks, and any counts of repeated searches, are from calculations in our DFT code, another code. The quickest 26 of 28 steps that were searched afresh in both codes had the same sort of outcome, though in one a search found only a part of the path. Their r²SCAN+rVV10 barriers and other energies differed by a mean 0.018 eV (under 2%), and by at most 0.05 eV but for two reaction energies (0.13 and 0.28 eV), whose searches probably found different products. The other 2 weren't compared. RPBE has no dispersion term, so can put a state that dispersion binds, as it does a large adsorbed molecule, far too high. The methods' agreement is therefore also counted without it. A value “on a cluster” is a hybrid's on the slab, corrected to the named method on a cluster that is cut from it, and so isn't independent of that hybrid's."}], "members": [{"member": "H₂O", "note": "Its own record lists a doubt.", "r²SCAN+rVV10": -0.77, "HSE06-D3(BJ)": -0.74, "rev-vdW-DF2": -0.72, "RPBE": -0.36}, {"member": "none", "note": "Its own record lists a doubt.", "r²SCAN+rVV10": -0.25, "HSE06-D3(BJ)": -0.24, "rev-vdW-DF2": -0.23, "RPBE": -0.08, "ωB97M-V on a cluster": -0.23}], "agreement": {"margin": 0.03, "all methods but RPBE and ωB97M-V on a cluster": {"on_each_member's_sign": {"agree": 2, "disagree": 0}, "on_each_pair's_order": {"agree": 1, "disagree": 0}}, "all methods": {"on_each_member's_sign": {"agree": 2, "disagree": 0}, "on_each_pair's_order": {"agree": 1, "disagree": 0}}, "HSE06-D3(BJ) against r²SCAN+rVV10": {"on_each_member's_sign": {"agree": 2, "disagree": 0}, "on_each_pair's_order": {"agree": 1, "disagree": 0}, "mean_difference": 0.02, "mean_absolute_difference_as_percent_of_the_mean_size": 3.9, "mean_absolute_difference_in_changes_between_members_as_percent_of_their_mean_size": 3.8}, "rev-vdW-DF2 against r²SCAN+rVV10": {"on_each_member's_sign": {"agree": 2, "disagree": 0}, "on_each_pair's_order": {"agree": 1, "disagree": 0}, "mean_difference": 0.035, "mean_absolute_difference_as_percent_of_the_mean_size": 6.9, "mean_absolute_difference_in_changes_between_members_as_percent_of_their_mean_size": 5.8}, "RPBE against r²SCAN+rVV10": {"on_each_member's_sign": {"agree": 2, "disagree": 0}, "on_each_pair's_order": {"agree": 1, "disagree": 0}, "mean_difference": 0.29, "mean_absolute_difference_as_percent_of_the_mean_size": 56.9, "mean_absolute_difference_in_changes_between_members_as_percent_of_their_mean_size": 46.2}}}, {"quantity": "the reaction energy, in eV", "methods_and_checks": [{"for": ["H₂O"], "about": "Plane-wave PAW DFT on slabs in VASP 6.6.1, with no zero-point terms. A learned potential proposed the structures, r²SCAN+rVV10 converged them, and any other method is a single point on those. Where 17 saddles from the same search were set against experiments, mostly for small molecules on silicon and metals, r²SCAN+rVV10's energy from the gas was off by 0.38 eV on average (70% of their mean size), and too low in 16. Against seven measured activation energies of eliminations from silanes, halodisilanes and germanes in the gas, r²SCAN+rVV10 with zero-point terms was off by 0.18 eV on average (8%), and missed our mark on the changes between like reactions (0.28 eV off, or about 100% of their mean size). On those molecules ωB97M-V (7%) and CCSD(T) (5%) met our marks. The highest step of one atom's removal didn't predict the measured activation energies of eight whole etches of Si and SiO₂, and missed our mark. Three of those, all by halogens or their atoms, had a stage for which no path to a stable product was found, and the other five were off by 0.8 eV on average (about 80%). These checks, and any counts of repeated searches, are from calculations in our DFT code, another code. The quickest 26 of 28 steps that were searched afresh in both codes had the same sort of outcome, though in one a search found only a part of the path. Their r²SCAN+rVV10 barriers and other energies differed by a mean 0.018 eV (under 2%), and by at most 0.05 eV but for two reaction energies (0.13 and 0.28 eV), whose searches probably found different products. The other 2 weren't compared. RPBE has no dispersion term, so can put a state that dispersion binds, as it does a large adsorbed molecule, far too high. The methods' agreement is therefore also counted without it. A relay comes back unchanged, so it can't change this energy. Any differences here only show which forms of the surface and the product each case's search found."}, {"for": ["none"], "about": "Plane-wave PAW DFT on slabs in VASP 6.6.1, with no zero-point terms. A learned potential proposed the structures, r²SCAN+rVV10 converged them, and any other method is a single point on those. Where 17 saddles from the same search were set against experiments, mostly for small molecules on silicon and metals, r²SCAN+rVV10's energy from the gas was off by 0.38 eV on average (70% of their mean size), and too low in 16. Against seven measured activation energies of eliminations from silanes, halodisilanes and germanes in the gas, r²SCAN+rVV10 with zero-point terms was off by 0.18 eV on average (8%), and missed our mark on the changes between like reactions (0.28 eV off, or about 100% of their mean size). On those molecules ωB97M-V (7%) and CCSD(T) (5%) met our marks. The highest step of one atom's removal didn't predict the measured activation energies of eight whole etches of Si and SiO₂, and missed our mark. Three of those, all by halogens or their atoms, had a stage for which no path to a stable product was found, and the other five were off by 0.8 eV on average (about 80%). These checks, and any counts of repeated searches, are from calculations in our DFT code, another code. The quickest 26 of 28 steps that were searched afresh in both codes had the same sort of outcome, though in one a search found only a part of the path. Their r²SCAN+rVV10 barriers and other energies differed by a mean 0.018 eV (under 2%), and by at most 0.05 eV but for two reaction energies (0.13 and 0.28 eV), whose searches probably found different products. The other 2 weren't compared. RPBE has no dispersion term, so can put a state that dispersion binds, as it does a large adsorbed molecule, far too high. The methods' agreement is therefore also counted without it. A value “on a cluster” is a hybrid's on the slab, corrected to the named method on a cluster that is cut from it, and so isn't independent of that hybrid's. A relay comes back unchanged, so it can't change this energy. Any differences here only show which forms of the surface and the product each case's search found."}], "members": [{"member": "H₂O", "note": "Its own record lists a doubt.", "r²SCAN+rVV10": 0.75, "HSE06-D3(BJ)": 0.93, "rev-vdW-DF2": 0.89, "RPBE": 1.41}, {"member": "none", "note": "Its own record lists a doubt.", "r²SCAN+rVV10": 0.75, "HSE06-D3(BJ)": 0.93, "rev-vdW-DF2": 0.89, "RPBE": 1.41, "ωB97M-V on a cluster": 0.81}], "agreement": {"margin": 0.03, "all methods but RPBE and ωB97M-V on a cluster": {"on_each_member's_sign": {"agree": 2, "disagree": 0}, "on_each_pair's_order": {"agree": 0, "disagree": 0, "too_close_to_tell": 1}}, "all methods": {"on_each_member's_sign": {"agree": 2, "disagree": 0}, "on_each_pair's_order": {"agree": 0, "disagree": 0, "too_close_to_tell": 1}}, "HSE06-D3(BJ) against r²SCAN+rVV10": {"on_each_member's_sign": {"agree": 2, "disagree": 0}, "on_each_pair's_order": {"agree": 0, "disagree": 0, "too_close_to_tell": 1}, "mean_difference": 0.18, "mean_absolute_difference_as_percent_of_the_mean_size": 24.0, "mean_absolute_difference_in_changes_between_members_as_percent_of_their_mean_size": null}, "rev-vdW-DF2 against r²SCAN+rVV10": {"on_each_member's_sign": {"agree": 2, "disagree": 0}, "on_each_pair's_order": {"agree": 0, "disagree": 0, "too_close_to_tell": 1}, "mean_difference": 0.14, "mean_absolute_difference_as_percent_of_the_mean_size": 18.7, "mean_absolute_difference_in_changes_between_members_as_percent_of_their_mean_size": null}, "RPBE against r²SCAN+rVV10": {"on_each_member's_sign": {"agree": 2, "disagree": 0}, "on_each_pair's_order": {"agree": 0, "disagree": 0, "too_close_to_tell": 1}, "mean_difference": 0.66, "mean_absolute_difference_as_percent_of_the_mean_size": 88.0, "mean_absolute_difference_in_changes_between_members_as_percent_of_their_mean_size": null}}}]}